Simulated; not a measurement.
{"formula": "Ca2Rh3IrSb4", "space_group": "P-4m2", "property": "relaxed structure and formation energy", "method": {"name": "r²SCAN", "program": "dft", "known_error": "On compounds other than oxides and halides in our tests, it missed measured formation enthalpies by 0.06 eV per atom and volumes by 1.6% on average. Its competing phases and elements may have used any of our builds. Put on one zero, their energies agreed within 0.13 meV per atom in nine of ten, but about one magnetic run in fifty ended in another state."}, "notes": ["A learned potential took the relaxation's first steps, and DFT finished it. No distortion of lower symmetry was looked for, except any that an order of spins or orbitals brings, so the crystal may be unstable against one.", "The values with spin–orbit coupling rest on a further run, with no atom moved and the spins started along c. All the others leave it out.", "The hull is built from a list of measured and predicted phases of these elements, in the same method. Most of those were relaxed by a learned potential and then loosely by DFT, which in a few left the potential's cell as it was.", "In our tests the cohesive energies of 22 transition metals missed by 0.4 eV per atom on average, and a compound carries its elements' errors in proportion.", "The states at the Fermi level are averaged over about 0.1 eV.", "A label such as Rh1 counts that element's sites, in the structure's order.", "The formation energy is relative to fcc Ca, fcc Rh, fcc Ir and rhombohedral Sb.", "Our list of phases has no other structure of this formula, so none was compared."], "caution": "Some of these results are doubtful; see the notes after them.", "structure": {"cell": {"a": 4.433, "c": 10.78}, "sites": [["Ca", "2g", 0, 0.5, 0.2453], ["Rh", "1a", 0, 0, 0], ["Rh", "2g", 0, 0.5, 0.6282], ["Ir", "1b", 0.5, 0.5, 0], ["Sb", "1c", 0.5, 0.5, 0.5], ["Sb", "1d", 0, 0, 0.5], ["Sb", "2g", 0, 0.5, 0.8665]], "relaxed_in": "r²SCAN", "before_relaxation": {"source": "a calculated one from the Alexandria database", "space_group": "P-4m2", "cell": {"a": 4.455, "c": 10.919}, "sites": [["Ca", "2g", 0, 0.5, 0.2453], ["Rh", "1a", 0, 0, 0], ["Rh", "2g", 0, 0.5, 0.6306], ["Ir", "1b", 0.5, 0.5, 0], ["Sb", "1c", 0.5, 0.5, 0.5], ["Sb", "1d", 0, 0, 0.5], ["Sb", "2g", 0, 0.5, 0.867]]}}, "values": {"formation_energy_eV_per_atom": -0.682, "energy_above_hull_meV_per_atom": 66, "cohesive_energy_eV_per_atom": 4.46, "band_gap_eV": 0.0, "states_at_fermi_level_per_eV_per_atom": 0.54, "unenhanced_sommerfeld_coefficient_mJ_per_K2_per_mol_of_atoms": 1.27, "density_g_per_cm3": 8.37, "volume_Å3_per_atom": 21.19, "magnetic_order": "ferromagnetic", "kind_of_order_is_decided_in_this_method": false, "net_moment_μB_per_formula_unit": 0.21, "formation_energy_with_spin_orbit_eV_per_atom": -0.673, "band_gap_with_spin_orbit_eV": 0.0, "states_at_fermi_level_with_spin_orbit_per_eV_per_atom": 0.55, "dimensions_of_bonding": 3, "is_polar": false, "nearest_neighbours_Å": {"Rh–Sb": 2.57, "Ir–Sb": 2.64, "Ca–Sb": 3.36}, "neighbours": {"Ca": "8 Sb (4 at 3.36 and 4 at 3.53 Å), 6 Rh (4 at 3.42 and 2 at 3.45 Å) and 2 Ir at 3.45 Å [1 more Sb at 4.08 Å]", "Rh1": "4 Sb at 2.64 Å, 4 Ir at 3.13 Å and 4 Ca at 3.45 Å", "Rh2": "5 Sb (1 at 2.57 and 4 at 2.61 Å) and 4 Ca at 3.42 Å", "Ir": "4 Sb at 2.64 Å, 4 Rh at 3.13 Å and 4 Ca at 3.45 Å", "Sb1 and Sb2": "4 Rh at 2.61 Å, 4 Sb at 3.13 Å and 4 Ca at 3.53 Å [distorted cuboctahedron]", "Sb3": "3 Rh (1 at 2.57 and 2 at 2.64 Å), 2 Ir at 2.64 Å and 4 Ca at 3.36 Å"}, "lowest_mixture_of_other_formulas": [{"formula": "Ca4Rh7Sb6", "space_group": "Im-3m", "share_of_atoms": 0.729, "formation_energy_eV_per_atom": -0.829, "structure_is_from": "Alexandria"}, {"formula": "IrSb2", "space_group": "P2_1/c", "share_of_atoms": 0.15, "formation_energy_eV_per_atom": -0.434, "structure_is_from": "the Materials Project"}, {"formula": "Ca4Ir7Sb6", "space_group": "Im-3m", "share_of_atoms": 0.121, "formation_energy_eV_per_atom": -0.648, "structure_is_by_analogy": true}], "energy_above_that_mixture_meV_per_atom": 66}, "notes_on_the_results": {"notes": ["The magnetic order is undecided, since the lowest states are too close to rank with confidence. DFT often gives a metal weak moments that the real one lacks, so this one's may not be real."]}, "run_times": {"relaxation_and_ground_state": ["The learned potential PET-MAD, first guess at the structure, which DFT may not use (10 atoms): 11 s on 4 vCPUs (Intel Xeon).", "r²SCAN single point, 7 runs: from 15 s (10 atoms, 144 k-points, light settings) to 1.7 min (20 atoms, 72 k-points, spin-polarised, light settings) on 4 vCPUs (Intel Xeon), summing to 5.1 min.", "r²SCAN single point, 2 runs (spin-polarised): 26 s (20 atoms, 72 k-points, light settings) and 30 s (10 atoms, 432 k-points) on 16 vCPUs (Intel Xeon).", "r²SCAN relaxation, 2 runs (10 atoms, 196 k-points, spin-polarised, 7 steps): 43 to 52 s each on 16 vCPUs (Intel Xeon).", "r²SCAN single point with band energies (10 atoms, 432 k-points, bands at 121 k-points, spin-polarised): 58 s on 16 vCPUs (Intel Xeon).", "r²SCAN single point with density of states (10 atoms, 147 k-points, 1,176-point k-mesh for the density of states, spin-polarised): 41 s on 16 vCPUs (Intel Xeon).", "r²SCAN+SOC single point with density of states (10 atoms, 147 k-points, 1,176-point k-mesh for the density of states): 76 s on 16 vCPUs (Intel Xeon).", "Together these used 1.8 vCPU-hours."]}}